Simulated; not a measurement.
{"formula": "Sr2MgRh4As3", "space_group": "P-4m2", "property": "electric field gradients and quadrupole couplings", "method": {"name": "r²SCAN", "program": "dft", "known_error": "In our tests on 74 crystals, 83 quadrupole couplings of various elements lay typically 10% from the measured ones, and within 25% four times in five, though small ones can be far off."}, "notes": ["The gradients are for atoms at rest. Vzz is the tensor's principal value of largest size. A coupling is the size of eQVzz/h, for the isotope's tabulated quadrupole moment Q (Stone, IAEA, INDC(NDS)-0833, 2021). A site's number counts its element's sites in the structure's order."], "caution": "Some of these results are doubtful; see the notes after them.", "values": {"sites": {"Sr": {"Vzz_1e21_V_per_m2": 2.33, "asymmetry": 0.21, "isotope": "87Sr", "quadrupole_coupling_size_MHz": 17.2, "highest_NQR_line_MHz": 2.86}, "Mg": {"Vzz_1e21_V_per_m2": 0.14, "asymmetry": 0.0, "isotope": "25Mg", "quadrupole_coupling_size_MHz": 0.652, "highest_NQR_line_MHz": 0.196}, "Rh1": {"Vzz_1e21_V_per_m2": -2.29, "asymmetry": 0.0}, "Rh2": {"Vzz_1e21_V_per_m2": 0.84, "asymmetry": 0.0}, "Rh3": {"Vzz_1e21_V_per_m2": 12.0, "asymmetry": 0.37}, "As1": {"Vzz_1e21_V_per_m2": -1.86, "asymmetry": 0.0, "Vzz_axis": "along c", "isotope": "75As", "quadrupole_coupling_size_MHz": 14.0, "highest_NQR_line_MHz": 6.98}, "As2": {"Vzz_1e21_V_per_m2": -5.32, "asymmetry": 0.56, "Vzz_axis": "along c (towards a neighbouring Rh)", "isotope": "75As", "quadrupole_coupling_size_MHz": 40.0, "highest_NQR_line_MHz": 21.0}}}, "structure": {"cell": {"a": 4.206, "c": 10.582}, "sites": [["Sr", "2g", 0, 0.5, 0.2512], ["Mg", "1a", 0, 0, 0], ["Rh", "1c", 0.5, 0.5, 0.5], ["Rh", "1d", 0, 0, 0.5], ["Rh", "2g", 0, 0.5, 0.8601], ["As", "1b", 0.5, 0.5, 0], ["As", "2g", 0, 0.5, 0.6302]], "relaxed_in": "r²SCAN", "starting_structure": "a calculated one from the Alexandria database"}, "ground_state": {"method": "r²SCAN", "program": "dft", "energy_above_hull_meV_per_atom": 41, "magnetic_order": "none"}, "notes_on_the_results": {"notes": ["By Löwdin's projections, As1's p orbital along the axis of Vzz holds 1.25 electrons, and the two across it 1.30 each on average; As2's p orbital along the axis of Vzz holds 1.20 electrons, and the two across it 1.17 each on average. These counts move charge from anions to cations, so they compare only between sites with like neighbours, and to about 0.03 electron. In our tests an imbalance of under 0.2 electron followed the gradient poorly.", "At Sr, Mg, Rh1, Rh2 and Rh3, a coarser mesh of k-points may change the gradient by up to a quarter, or by 0.04 × 10²¹ V/m² where it is small."]}, "run_times": {"this_property": ["r²SCAN single point with electric field gradients (10 atoms, 2,250 k-points): 29 s on 16 vCPUs (AMD EPYC).", "r²SCAN single point with electric field gradients (10 atoms, 968 k-points): 47 s on 4 vCPUs (AMD EPYC).", "r²SCAN single point (10 atoms, 486 k-points): 40 s on 4 vCPUs (AMD EPYC).", "Together these used 14 vCPU-minutes."]}}